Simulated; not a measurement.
{"formula": "Ba3Ru2O7", "space_group": "Cmmm", "property": "band gap", "method": {"name": "HSE06, without phonons or spin–orbit coupling", "program": "dft", "known_error": "In our tests HSE06 left no gap in two magnets that are measured to have one of about 1 eV or more."}, "notes": ["The calculation keeps the crystal's symmetry, so it could miss a gap that needs orbitals or charges to order, or atoms to pair.", "Spin–orbit coupling, which is left out, can open a gap in a partly filled 4d or 5d shell.", "The remaining notes are on the crystal's structure and ground state.", "Without a U, r²SCAN+rVV10 can turn an insulating oxide or halide with moments into a metal.", "r²SCAN+rVV10 can give a metal moments that are too large, or that the real one lacks, and can choose the wrong order."], "caution": "The crystal's structure or ground state is in some doubt; see the notes after the results.", "values": {"band_gap_eV": 0.0}, "structure": {"cell": {"a": 4.038, "b": 21.51, "c": 3.958}, "sites": [["Ba", "2a", 0, 0, 0], ["Ba", "4i", 0, 0.1803, 0], ["Ru", "4j", 0, 0.4059, 0.5], ["O", "2c", 0.5, 0, 0.5], ["O", "4i", 0, 0.4054, 0], ["O", "4j", 0, 0.094, 0.5], ["O", "4j", 0, 0.314, 0.5]], "relaxed_in": "r²SCAN+rVV10", "starting_structure": "a calculated one from the Alexandria database"}, "ground_state": {"method": "r²SCAN+rVV10", "program": "dft", "energy_above_hull_meV_per_atom": 65, "band_gap_eV": 0.0, "magnetic_order": "ferromagnetic", "kind_of_order_is_decided_in_this_method": false}, "notes_on_the_results": {"notes": ["It isn't counted as a half-metal in HSE06: the majority spin has a gap of 1.13 eV, but the Fermi level lies at or beyond its upper edge.", "The remaining notes are on the crystal's structure and ground state.", "Another structure of this formula, one built by analogy with a form of Sr₃Ru₂O₇, in space group I4/mmm, lies 62 meV per atom below the crystal.", "The magnetic order is undecided, since the lowest states are too close to rank with confidence.", "The ground state leaves out spin–orbit coupling, which is strong on Ru, and can change or remove the moments, and with them the order and any gap."]}, "run_times": {"this_property": ["HSE06 single point with band energies, 2 runs (12 atoms, 100 k-points, bands at 9 k-points, spin-polarised): 61 to 82 s each on 16 vCPUs (AMD EPYC).", "PBEsol+U single point, 5 runs (12 atoms, 20 k-points, spin-polarised): 7 to 17 s each on 4 vCPUs (Intel Xeon), summing to 62 s.", "PBEsol+U search for the lowest filling of the orbitals (12 atoms, 20 k-points, spin-polarised, light settings): 2.2 min on 4 vCPUs (Intel Xeon).", "Together these used 51 vCPU-minutes."]}}